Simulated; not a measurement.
{"formula": "Rb2PtF6", "space_group": "P-3m1", "property": "spin–orbit splittings at the band edges", "method": {"name": "r²SCAN with spin–orbit coupling", "program": "dft", "known_error": "In our tests on 11 semiconductors with no atom heavier than tellurium, r²SCAN's split-off energies were typically 5% under the measured ones (in Carrier and Wei, arXiv:cond-mat/0403409), while its gaps are usually too narrow, and its spin splittings have had only one test against measurement (Sakano et al., arXiv:1205.3005)."}, "notes": ["The bands, and so the gap, were made self-consistent with spin–orbit coupling, with no atom moved.", "The crystal has an inversion, which with time reversal keeps every level twofold, so no band's spins are split.", "Coordinates of k are in the reciprocal axes of the conventional cell.", "The remaining notes are on the crystal's structure and ground state.", "In our tests on compounds of Rh, Ir, Pd, Pt or Au with oxygen or a halogen, the gap in r²SCAN was typically 30 to 50% narrower than HSE06's, which may itself be too wide.", "With spin–orbit coupling a gap in r²SCAN is usually too narrow, so it needn't be nearer the real one than the gap without."], "structure": {"cell": {"a": 5.95, "c": 4.769}, "sites": [["Rb", "2d", "1/3", "2/3", 0.2891], ["Pt", "1a", 0, 0, 0], ["F", "6i", 0.1589, 0.8411, 0.7785]], "relaxed_in": "r²SCAN", "starting_structure": "a calculated one from the Materials Project"}, "values": {"r²SCAN_gap_without_the_coupling_eV": 3.24, "r²SCAN_gap_with_the_coupling_eV": 3.02, "valence_top_at": "H", "conduction_bottom_at": "near k = (0.5, 0, 0.04)", "valence_split_off_energy_eV": 0.68, "valence_spin_splitting_meV": 0, "valence_spin_splitting_coefficient_α_eV_Å": 0, "conduction_spin_splitting_meV": 0, "conduction_spin_splitting_coefficient_α_eV_Å": 0}, "ground_state": {"method": "r²SCAN", "program": "dft", "energy_above_hull_meV_per_atom": 0, "magnetic_order": "none"}, "notes_on_the_results": {"notes": ["Without the coupling, the valence edge at H has three levels within 192 meV. With it, the second pair of levels there lies 646 meV lower than the first, and the third 762 meV lower. That fits one threefold level which the crystal field has split, with a split-off energy of 685 meV, though the levels' orbitals weren't examined. The coupling has the reverse of its sign in p orbitals, so papers often give this energy a minus sign.", "Without the coupling, the conduction edge isn't a threefold level that lies clear of the other bands, so it gets no split-off energy."]}, "run_times": {"this_property": ["r²SCAN+SOC single point with band energies (9 atoms, 80 k-points, with a search for the band edges over many further k-points): 7 s on 16 vCPUs (AMD EPYC)."]}}